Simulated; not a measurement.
{"formula": "MoPt2Cu", "space_group": "P4/mmm", "property": "optical response and colour of a metal", "method": {"name": "r²SCAN", "program": "dft", "known_error": "In our tests on 21 metals, its reflectance near 633 nm missed the measured one by 4 percentage points in the median, but by 19 to 28 in copper, TiN and AuAl₂, and in an earlier test by 38 in VN."}, "notes": ["The spectrum is that of independent particles, without local fields or spin–orbit coupling. The free electrons' damping isn't calculated, but taken as 0.1 eV. The transitions between bands are smeared by 0.1 eV, and their lifetimes, which would smooth peaks and dips, are left out.", "A reflectance is a flat surface's at normal incidence, and the colour is that of its mirror reflection in daylight. They and ε are means over polarisations. The film is free-standing and has that mean ε, and the sunlight is AM1.5G. The sphere is far smaller than the wavelength, and a value for a range is a mean over photon energy. The dip is the lowest clear local minimum from 390 to 750 nm, and its place is only rough.", "r²SCAN puts the filled d bands of Cu too high, so any transitions from them begin too low, in a true metal by some tenths of an eV.", "The lowest plasmon is taken as the first energy at which ε₁ rises through zero with an ε₂ under 2, or under 5 if that zero is sharp."], "structure": {"cell": {"a": 2.761, "c": 7.495}, "sites": [["Mo", "1a", 0, 0, 0], ["Pt", "2h", 0.5, 0.5, 0.257], ["Cu", "1b", 0, 0, 0.5]], "relaxed_in": "r²SCAN", "starting_structure": "a calculated one from the Alexandria database"}, "values": {"unscreened_plasma_energy_of_free_electrons_eV": 6.13, "least_unscreened_plasma_energy_over_polarisations_eV": 5.7, "polarisation_of_plasmon_and_onset": "across c", "lowest_plasmon_eV": null, "interband_onset_eV": null, "reflectance_percent": {"450 nm": 65, "550 nm": 59, "633 nm": 59, "650 nm": 59}, "permittivity_at_633_nm": {"ε1": -0.11, "ε2": 28}, "dip_in_reflectance": {"wavelength_nm": 570, "reflectance_percent": 58}, "interband_ε2": {"0.5 eV": 63, "0.75 eV": 48, "1 eV": 46, "1.25 eV": 44, "1.5 eV": 43, "2 eV": 28, "3 eV": 23, "5 eV": 7.8}, "plasmonic_quality_−ε1/ε2_at_633_nm": 0.0, "colour_CIELAB": {"L*": 82, "a*": 1, "b*": -4, "C*": 4}, "sunlight_absorbed_by_an_opaque_piece_percent": 33, "daylight_through_a_10_nm_film_percent": 14, "width_of_hyperbolic_range_eV": 0.0, "absorption_of_a_small_sphere_in_water_um2_per_um3": {"400 to 700 nm": 9.2, "700 to 1350 nm": 3.4}, "mean_interband_ε2_from_800_to_2500_nm": 48}, "ground_state": {"method": "r²SCAN", "program": "dft", "energy_above_hull_meV_per_atom": 0, "magnetic_order": "none"}, "notes_on_the_results": {"notes": ["The free electrons' plasma energy is 6.13 eV (6.3 across c and 5.7 along c). The plasmon is given for light polarised across c, where the crystal conducts best. That polarisation's ε₁ first rises through zero at 1.87 eV, but with an ε₂ of 30 that is too damped to count as a plasmon. That polarisation has no plasmon up to 24 eV.", "Up to 8 eV, the mean ε₂ of the transitions between bands has a local peak of 33 at 2.4 eV. For light polarised across c, the ε₂ of the transitions between bands is already over 1 at 0.3 eV, the lowest energy that is looked at, so no onset is given.", "At 633 nm, by axis, ε is 1.2 + 32i across c and −2.8 + 21i along c. Depending on the polarisation, it reflects 60% across c and 57% along c, a contrast of 3 points.", "The absorption of a small sphere of it in water has no strong, clear peak between 0.5 and 5 eV, but rises to 68 μm² per μm³ by 5 eV. The sphere's plasmon needs ε₁ near −3.5 and a small ε₂.", "From 1.88 eV to 2.07 eV, ε₁ is negative for one polarisation and positive for another, and that is the widest of several such stretches. But to count as hyperbolic it has to be larger in size than ε₂ in both, and no such range is 0.05 eV wide. Within that stretch it comes nearest at 1.96 eV, where ε is 1.2 + 32i across c and −2.7 + 21i along c."]}, "run_times": {"this_property": ["r²SCAN single point with independent-particle optics (4 atoms, 968 k-points, 484-point k-mesh for the optics, 70 bands, k·p interpolation between the k-points): 40 s on 4 vCPUs (AMD EPYC)."]}}